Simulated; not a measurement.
{"material": "amorphous SiO₂/largely crystalline HfO₂ with an oxide layer of 75% Th and 25% Ge", "family": "dipole layers between amorphous silica and largely crystalline hafnia", "design": {"dopant": "Ge", "codopant": "Th", "share": 75}, "added_cations_1e14_per_cm2": {"Ge": 1.81, "Th": 5.44}, "method": "Learned potentials made this structure. NEP89 quenched the two films, and PET-MAD relaxed them, and then, with every mass set to 25 u, melted the middle of the stack at 5000 K, held it at 3200 K for 4.5 ps, cooled it to 1400 K in 9 ps and then to 100 K, and relaxed it. r²SCAN at 500 eV (PAW, Γ point, dipole correction) then relaxed it for up to 12 steps, towards 0.12 eV/Å. Atoms tagged 0 stayed where the potentials put them, and those tagged 2 moved as one body. The undoped stacks' and crystalline oxides' values were calculated beforehand in the DFT code, with the same PAW files. A threshold shift is the vacuum step of a blank, which is the same stack with a layer of HfO₂, less this stack's.", "check_against_measurements": "This method missed its check: for six elements, differences between mean shifts were 0.32 V off, where 0.25 was allowed and predicting no change gives 0.44. That supports a large change's direction, and not its size. The other quantities are unchecked. No measured shift was compared for Ge. No measured shift was compared for Th.", "limits": "There is no silicon channel, gate metal or fixed charge, and the layer was put at the interface by hand. The potentials have no explicit long-range electrostatics. PET-MAD's energies favour large dipoles more than r²SCAN's do, so it probably exaggerates differences between layers. The slab's free faces can set its gap. The melt's height is fixed by an assumed volume for each oxide, which the added thickness mostly repeats.", "note": "This is one small glass. Its step scatters from glass to glass by 0.6 to 1.2 V, depending on the layer, so only the mean of many is a prediction. A state's shares are as the DFT code divides it among the atoms, and another division would give other shares.", "zero_of_the_shifts": "The blank only adds HfO₂ to HfO₂, which should shift nothing, yet its vacuum step lies 0.26 ± 0.05 V from that of the stack with no layer, for an unknown cause. So the zero of these shifts is unsure by about that much, and those from the blank were mostly more negative than the measured ones.", "threshold_shift_of_all_cells_V": {"mean": -0.305, "standard_error": 0.062, "cells": 126, "mean_from_the_stack_with_no_layer": -0.036}, "r2SCAN": {"vacuum_step_hafnia_less_silica_eV": -1.262, "slab_gap_eV": 3.946, "highest_filled_state_shares": {"Si": 0.01, "O": 0.95, "Hf": 0.01, "Th": 0.02, "Ge": 0.01}, "lowest_empty_state_shares": {"Si": 0.0, "O": 0.45, "Hf": 0.33, "Th": 0.11, "Ge": 0.11}, "threshold_shift_V": -0.516, "largest_force_left_eV_per_angstrom": 0.098, "dopants": {"Ge": {"effective_coordination_number": 4.43, "oxygen_bond_angstrom": 1.808, "share_of_its_oxygens_on_Si": 0.0, "share_of_its_oxygens_on_Hf": 0.75}, "Th": {"effective_coordination_number": 6.26, "oxygen_bond_angstrom": 2.374, "share_of_its_oxygens_on_Si": 0.3, "share_of_its_oxygens_on_Hf": 0.7}}, "Si_O_Si_bridges": 42, "oxygens_on_one_Si": 12, "O_O_bonds": 0}, "structure_from_the_learned_potentials": {"cell_angstrom": [10.5, 10.5, 29.0], "elements": "Si O O Si O O O O O O O O O O Si O O O O Si O Si O Si O O O Si O O Si O Si Si O O O O O Si O O Si Si Si Si Si O O O O O O Si Si O O O Si Si Si Si O O O O O O Si Si O O O O O Hf O O Hf Hf O O O Hf Hf O Hf O Hf O O Hf O O O O O O O O O O Hf Hf O Hf O Hf Hf Hf O O Hf O O O O O O O O Hf O O O O O O Hf O O Hf O Hf Hf O Hf O Hf Hf Hf O O O Th O O O Th Ge O O O Th O Th O O O O O O O Th O Th Ge O", "tags": "011000001100101101111111010100100110011011101011111001101100001100000110122221121212221222111222221221211121111121112211121121211222111122212122111111111111111111111111", "positions_angstrom": [[5.218, 5.362, 7.773], [3.06, 4.54, 9.64], [8.691, 3.416, 9.153], [4.324, 3.213, 5.884], [1.137, 1.319, 5.7], [6.629, 0.207, 5.902], [0.399, 10.289, 7.854], [4.559, 6.758, 7.214], [2.115, 2.261, 10.075], [4.458, 1.849, 11.609], [2.836, 3.386, 5.242], [2.194, 7.564, 6.43], [0.802, 8.247, 9.796], [7.838, 1.337, 8.02], [1.888, 3.525, 9.102], [8.798, 5.915, 9.682], [4.456, 1.588, 6.013], [8.996, 9.312, 9.438], [6.953, 7.084, 11.346], [6.842, 0.589, 15.209], [5.33, 5.638, 9.343], [4.394, 9.804, 9.23], [3.375, 0.035, 10.255], [5.844, 2.647, 11.521], [0.028, 6.51, 5.282], [6.983, 4.216, 15.165], [10.154, 7.907, 7.435], [0.387, 8.102, 11.386], [5.563, 3.87, 5.008], [4.366, 4.037, 7.307], [1.83, 2.423, 13.6], [4.326, 9.26, 6.062], [7.028, 4.199, 5.71], [9.531, 4.744, 8.857], [10.312, 9.638, 11.708], [3.38, 8.829, 8.426], [7.637, 2.713, 5.918], [5.514, 9.007, 10.097], [2.151, 1.281, 12.462], [1.472, 2.885, 5.979], [3.912, 6.091, 11.735], [7.582, 9.668, 11.613], [6.344, 8.625, 11.432], [0.607, 7.782, 6.112], [4.295, 5.142, 10.494], [0.201, 0.11, 6.233], [8.969, 10.084, 10.885], [6.692, 2.806, 12.856], [0.327, 7.101, 19.364], [8.957, 1.173, 10.533], [5.431, 8.607, 12.75], [1.792, 2.91, 7.57], [9.182, 0.542, 5.921], [8.395, 6.27, 11.198], [8.032, 2.0, 9.463], [9.522, 5.233, 7.331], [5.308, 4.173, 11.324], [2.559, 1.933, 15.015], [10.381, 8.952, 8.667], [7.81, 1.194, 6.418], [5.103, 0.162, 6.454], [3.623, 8.076, 7.001], [0.545, 4.405, 9.346], [6.596, 2.165, 10.178], [5.194, 0.178, 8.062], [0.514, 9.245, 5.398], [6.644, 5.122, 7.005], [0.252, 3.848, 5.506], [9.777, 5.136, 5.744], [3.01, 1.367, 11.091], [9.546, 7.244, 11.709], [8.309, 4.967, 5.022], [0.282, 10.251, 20.314], [5.513, 8.626, 22.167], [5.514, 5.907, 21.983], [2.016, 7.161, 23.564], [2.015, 5.908, 21.983], [8.952, 1.758, 18.371], [8.983, 5.797, 19.816], [5.511, 1.906, 23.556], [1.458, 1.864, 18.373], [3.761, 0.613, 23.921], [1.978, 9.487, 18.614], [7.262, 9.744, 22.453], [0.263, 4.499, 22.47], [2.01, 3.381, 22.174], [3.872, 8.871, 18.123], [7.259, 3.053, 23.99], [9.01, 1.906, 23.559], [9.012, 3.384, 22.178], [1.54, 5.602, 15.213], [4.04, 3.313, 18.857], [7.246, 7.166, 19.42], [7.262, 8.308, 23.987], [2.006, 0.658, 21.97], [9.017, 5.912, 21.989], [9.009, 0.659, 21.97], [2.015, 8.628, 22.166], [9.401, 5.539, 14.382], [0.26, 3.053, 23.992], [5.511, 0.655, 21.969], [7.265, 4.771, 20.37], [3.762, 4.496, 22.463], [2.165, 0.624, 19.793], [0.248, 4.765, 20.335], [5.576, 6.07, 19.89], [3.764, 8.31, 23.985], [1.947, 5.875, 19.841], [4.184, 1.308, 16.111], [5.113, 8.689, 14.703], [3.278, 7.69, 14.451], [3.822, 4.748, 20.379], [5.514, 7.16, 23.566], [4.92, 7.621, 16.803], [3.828, 9.835, 20.29], [4.121, 5.19, 14.355], [7.259, 0.611, 23.926], [3.766, 5.864, 23.938], [5.342, 0.362, 14.507], [5.799, 9.448, 18.408], [6.983, 9.523, 15.704], [3.764, 9.744, 22.449], [7.213, 10.283, 20.366], [0.675, 7.988, 14.473], [7.264, 5.865, 23.943], [3.774, 7.14, 19.329], [9.014, 8.631, 22.175], [9.026, 9.38, 18.297], [8.978, 0.365, 19.728], [5.513, 3.38, 22.171], [0.271, 5.865, 23.946], [2.009, 1.906, 23.557], [2.133, 7.626, 16.969], [5.407, 0.581, 19.758], [2.489, 5.938, 13.242], [2.412, 4.764, 18.267], [0.264, 9.746, 22.451], [0.258, 0.611, 23.926], [9.016, 7.163, 23.571], [0.338, 8.543, 17.945], [7.262, 4.498, 22.468], [8.176, 1.164, 14.597], [3.76, 3.054, 23.987], [0.268, 8.309, 23.985], [3.56, 5.652, 16.491], [3.959, 0.678, 18.026], [5.38, 4.983, 18.224], [3.668, 1.945, 20.248], [0.293, 1.646, 16.536], [10.48, 6.532, 15.238], [6.277, 1.538, 16.425], [8.56, 5.234, 18.013], [5.915, 2.411, 19.025], [7.306, 7.955, 17.265], [9.331, 3.179, 16.159], [7.396, 3.45, 17.403], [0.291, 2.259, 14.106], [2.064, 3.932, 13.014], [1.553, 7.297, 12.106], [6.408, 7.116, 14.849], [3.489, 9.709, 15.925], [0.797, 9.885, 16.256], [8.128, 4.983, 12.122], [6.132, 5.441, 13.432], [4.069, 3.208, 16.814], [8.78, 3.349, 13.901], [2.004, 8.672, 15.459], [9.732, 7.332, 16.654]]}, "structure_after_r2SCAN": {"cell_angstrom": [10.5, 10.5, 29.0], "elements": "Si O O Si O O O O O O O O O O Si O O O O Si O Si O Si O O O Si O O Si O Si Si O O O O O Si O O Si Si Si Si Si O O O O O O Si Si O O O Si Si Si Si O O O O O O Si Si O O O O O Hf O O Hf Hf O O O Hf Hf O Hf O Hf O O Hf O O O O O O O O O O Hf Hf O Hf O Hf Hf Hf O O Hf O O O O O O O O Hf O O O O O O Hf O O Hf O Hf Hf O Hf O Hf Hf Hf O O O Th O O O Th Ge O O O Th O Th O O O O O O O Th O Th Ge O", "tags": "011000001100101101111111010100100110011011101011111001101100001100000110122221121212221222111222221221211121111121112211121121211222111122212122111111111111111111111111", "positions_angstrom": [[5.218, 5.362, 7.773], [2.968, 4.743, 9.533], [8.525, 3.524, 9.153], [4.324, 3.213, 5.884], [1.137, 1.319, 5.7], [6.629, 0.207, 5.902], [0.399, 10.289, 7.854], [4.559, 6.758, 7.214], [2.308, 2.393, 10.057], [4.494, 1.691, 11.707], [2.836, 3.386, 5.242], [2.194, 7.564, 6.43], [0.805, 8.282, 9.796], [7.838, 1.337, 8.02], [1.889, 3.586, 9.074], [8.858, 6.018, 9.647], [4.456, 1.588, 6.013], [8.992, 9.345, 9.424], [6.961, 7.24, 11.251], [6.793, 0.812, 15.234], [5.374, 5.577, 9.35], [4.359, 9.841, 9.215], [3.306, 0.06, 10.21], [5.789, 2.622, 11.519], [0.028, 6.51, 5.282], [6.871, 4.442, 15.018], [10.154, 7.907, 7.435], [0.369, 8.199, 11.38], [5.563, 3.87, 5.008], [4.366, 4.037, 7.307], [1.727, 2.541, 13.476], [4.326, 9.26, 6.062], [7.028, 4.199, 5.71], [9.49, 4.765, 8.858], [10.309, 9.743, 11.664], [3.38, 8.829, 8.426], [7.637, 2.713, 5.918], [5.502, 9.097, 10.076], [2.052, 1.358, 12.379], [1.472, 2.885, 5.979], [3.952, 6.185, 11.656], [7.579, 9.807, 11.586], [6.346, 8.766, 11.398], [0.607, 7.782, 6.112], [4.245, 5.161, 10.444], [0.201, 0.11, 6.233], [8.969, 10.178, 10.836], [6.748, 2.82, 12.766], [0.171, 7.375, 19.206], [8.948, 1.262, 10.471], [5.428, 8.707, 12.708], [1.792, 2.91, 7.57], [9.182, 0.542, 5.921], [8.38, 6.4, 11.132], [7.958, 2.06, 9.439], [9.522, 5.233, 7.331], [5.078, 4.081, 11.33], [2.514, 2.156, 14.855], [10.381, 8.952, 8.667], [7.81, 1.194, 6.418], [5.103, 0.162, 6.454], [3.623, 8.076, 7.001], [0.467, 4.313, 9.363], [6.508, 2.171, 10.138], [5.194, 0.178, 8.062], [0.514, 9.245, 5.398], [6.644, 5.122, 7.005], [0.252, 3.848, 5.506], [9.777, 5.136, 5.744], [3.03, 1.383, 11.089], [9.525, 7.346, 11.706], [8.309, 4.967, 5.022], [0.121, 10.539, 20.203], [5.373, 8.976, 22.029], [5.374, 6.257, 21.845], [1.876, 7.511, 23.427], [1.875, 6.258, 21.845], [8.665, 2.058, 18.213], [8.833, 6.118, 19.688], [5.371, 2.256, 23.418], [1.086, 1.947, 18.202], [3.621, 0.963, 23.783], [1.86, 9.685, 18.546], [7.122, 10.094, 22.315], [0.123, 4.849, 22.332], [1.87, 3.731, 22.036], [3.766, 9.172, 17.998], [7.12, 3.403, 23.852], [8.87, 2.256, 23.421], [8.873, 3.734, 22.04], [1.453, 5.86, 15.034], [3.938, 3.647, 18.751], [7.126, 7.53, 19.389], [7.122, 8.658, 23.849], [1.866, 1.007, 21.832], [8.877, 6.262, 21.851], [8.87, 1.009, 21.832], [1.875, 8.978, 22.028], [9.323, 5.821, 14.173], [0.12, 3.402, 23.854], [5.371, 1.005, 21.831], [7.135, 5.084, 20.228], [3.623, 4.846, 22.325], [1.978, 0.899, 19.625], [0.101, 5.07, 20.196], [5.437, 6.426, 19.775], [3.624, 8.659, 23.848], [1.795, 6.176, 19.704], [4.075, 1.582, 15.999], [5.055, 8.927, 14.652], [3.233, 7.894, 14.361], [3.713, 5.084, 20.254], [5.374, 7.51, 23.428], [4.847, 7.907, 16.702], [3.698, 10.167, 20.169], [4.048, 5.364, 14.279], [7.12, 0.961, 23.788], [3.626, 6.214, 23.8], [5.34, 0.589, 14.442], [5.664, 9.754, 18.302], [6.926, 9.728, 15.658], [3.624, 10.094, 22.311], [7.089, 10.604, 20.228], [0.577, 8.295, 14.308], [7.124, 6.215, 23.805], [3.655, 7.438, 19.195], [8.874, 8.98, 22.037], [8.956, 9.706, 18.095], [8.835, 0.662, 19.565], [5.373, 3.73, 22.033], [0.131, 6.215, 23.808], [1.87, 2.256, 23.42], [2.037, 7.874, 16.814], [5.269, 0.88, 19.61], [2.451, 5.996, 13.136], [2.301, 5.064, 18.15], [0.125, 10.096, 22.313], [0.118, 0.961, 23.788], [8.876, 7.513, 23.433], [0.249, 8.802, 17.777], [7.122, 4.848, 22.33], [8.225, 1.381, 14.819], [3.621, 3.404, 23.849], [0.128, 8.659, 23.847], [3.479, 5.951, 16.386], [3.776, 0.944, 17.888], [5.297, 5.347, 18.077], [3.45, 2.271, 20.054], [-0.111, 1.741, 16.37], [10.403, 6.814, 15.029], [6.159, 1.79, 16.385], [8.29, 5.736, 17.843], [5.769, 2.735, 18.92], [7.24, 8.098, 17.156], [9.235, 3.57, 16.064], [7.23, 3.783, 17.276], [0.181, 2.411, 13.972], [1.974, 4.034, 12.85], [1.543, 7.392, 12.072], [6.316, 7.294, 14.812], [3.415, 9.962, 15.776], [0.746, 10.108, 16.116], [8.002, 5.113, 12.016], [6.023, 5.717, 13.313], [4.0, 3.494, 16.712], [8.706, 3.613, 13.826], [1.942, 8.912, 15.294], [9.669, 7.585, 16.465]]}, "run_times": ["melt and quench of 2 cells with the learned potential PET-MAD, 64 runs (168 atoms): 3,576 to 6,918 s each on 4 vCPUs (AMD EPYC, Intel Xeon).", "r²SCAN relaxation, 127 runs (168 atoms): 183 to 1,219 s each on 16 vCPUs (AMD EPYC, Intel Xeon).", "HSE06 single point, 4 runs (168 atoms): 518 to 1,259 s each on 16 vCPUs (AMD EPYC, Intel Xeon)."]}